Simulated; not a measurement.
{"formula": "Bi7Ta3O18", "space_group": "P1", "property": "point defect", "of": {"defect": "Pb on Bi's site", "site": ["Bi", "1a", 0.9013, 0.7033, 0.4116]}, "method": {"name": "r²SCAN supercell at one k-point, searched from several starting structures in PBEsol, relaxed in VASP, given its energies by single points in our DFT code, corrected for its size, and set against HSE06's band edges", "program": "VASP 6.6.1 for the supercells' structures, with our DFT code for their energies, our DFT code for the band edges and the permittivity, and pydefect 0.10.1 for the correction", "known_error": "Twenty-four acceptors' levels were 0.26 eV from measured ones on average, and mostly too deep; formation energies were 0.5 eV off for Schottky and Frenkel pairs, nearly all in halides, and a like calculation of neutral oxygen vacancies was 0.8 eV off. All those tests but the oxygen vacancies' had VASP's energies for the supercells, and not our DFT code's. The cells weren't relaxed again in our DFT code, which would usually change the energies only slightly."}, "notes": ["Spin–orbit coupling is left out, and could move a level in the 6p shell of Pb by half an eV or more, though hardly one in its 6s shell.", "Only the nearest neighbours are listed, so longer bonds may be left out. In such a compound of Bi and Ta, HSE06's gap may be too wide as well as too narrow, and the levels' depths err with it. The edges' error also passes into the formation energies of charged states, and of those with a shallow or localised carrier.", "The remaining notes are on the crystal's structure and ground state.", "With spin–orbit coupling a gap in r²SCAN is usually too narrow, so it needn't be nearer the real one than the gap without."], "caution": "Some of these results are doubtful; see the notes after them.", "structure": {"cell": {"a": 6.655, "b": 7.613, "c": 16.687, "alpha": 103.15, "beta": 94.23, "gamma": 90.06}, "sites": [["Bi", "1a", 0, 0, 0], ["Bi", "1a", 0.0025, 0.4811, 0.9764], ["Bi", "1a", 0.132, 0.0336, 0.5845], ["Bi", "1a", 0.1297, 0.5413, 0.6197], ["Bi", "1a", 0.2998, 0.9045, 0.7992], ["Bi", "1a", 0.3573, 0.3889, 0.7959], ["Bi", "1a", 0.4681, 0.7556, 0.016], ["Bi", "1a", 0.4751, 0.2534, 0.0173], ["Bi", "1a", 0.6162, 0.8046, 0.616], ["Bi", "1a", 0.6292, 0.2927, 0.5884], ["Bi", "1a", 0.669, 0.0984, 0.2009], ["Bi", "1a", 0.7206, 0.5939, 0.1897], ["Bi", "1a", 0.9013, 0.7033, 0.4116], ["Bi", "1a", 0.9587, 0.2159, 0.4048], ["Ta", "1a", 0.1915, 0.8427, 0.188], ["Ta", "1a", 0.1952, 0.341, 0.1902], ["Ta", "1a", 0.418, 0.4611, 0.4167], ["Ta", "1a", 0.4237, 0.9566, 0.4119], ["Ta", "1a", 0.828, 0.6462, 0.7936], ["Ta", "1a", 0.8334, 0.1417, 0.7908], ["O", "1a", 0.1228, 0.579, 0.7598], ["O", "1a", 0.1276, 0.1781, 0.7781], ["O", "1a", 0.1179, 0.505, 0.434], ["O", "1a", 0.1239, 0.9272, 0.4443], ["O", "1a", 0.1348, 0.5978, 0.2007], ["O", "1a", 0.1625, 0.3143, 0.0606], ["O", "1a", 0.1655, 0.739, 0.0616], ["O", "1a", 0.2421, 0.0777, 0.1605], ["O", "1a", 0.2882, 0.8222, 0.6656], ["O", "1a", 0.303, 0.9275, 0.2993], ["O", "1a", 0.3086, 0.9812, 0.9652], ["O", "1a", 0.3179, 0.3677, 0.2978], ["O", "1a", 0.316, 0.4717, 0.9347], ["O", "1a", 0.333, 0.3243, 0.6473], ["O", "1a", 0.3575, 0.2192, 0.4375], ["O", "1a", 0.4568, 0.9779, 0.5372], ["O", "1a", 0.4601, 0.563, 0.5369], ["O", "1a", 0.4711, 0.6983, 0.3952], ["O", "1a", 0.4912, 0.3664, 0.156], ["O", "1a", 0.4913, 0.7872, 0.1577], ["O", "1a", 0.5472, 0.1005, 0.8026], ["O", "1a", 0.553, 0.7032, 0.8035], ["O", "1a", 0.6449, 0.0378, 0.0725], ["O", "1a", 0.6947, 0.0068, 0.4012], ["O", "1a", 0.6992, 0.4034, 0.4058], ["O", "1a", 0.7378, 0.5294, 0.0644], ["O", "1a", 0.7766, 0.5397, 0.6687], ["O", "1a", 0.7744, 0.1382, 0.6723], ["O", "1a", 0.798, 0.41, 0.8208], ["O", "1a", 0.8812, 0.7813, 0.5385], ["O", "1a", 0.8872, 0.8817, 0.764], ["O", "1a", 0.9038, 0.1604, 0.912], ["O", "1a", 0.9113, 0.8939, 0.197], ["O", "1a", 0.9153, 0.2987, 0.2016], ["O", "1a", 0.9311, 0.7474, 0.9066], ["O", "1a", 0.9693, 0.2572, 0.533]], "relaxed_in": "r²SCAN", "starting_structure": "a measured one from the Crystallography Open Database"}, "values": {"host_band_gap_eV": 3.66, "stable_charges": null, "transition_levels": [{"charges": "0/-1", "above_valence_band_eV": null, "below_conduction_band_eV": null}], "formation_energy_with_fermi_level_at_valence_band_top_eV": {"0": null, "-1": 1.82}, "formation_energy_with_fermi_level_in_mid_gap_eV": -0.01, "growth_for_these_energies": {"favours_the_defect": "most", "chemical_potentials_from_elements_at_0_K_eV": {"Pb": -1.47, "Bi": -1.59}, "in_equilibrium_with": ["O₂ gas at 1000 K and 1 bar", "solid Bi₃TaO₇ (structure by analogy)", "solid Pb₁₄Ta₁₀O₃₉ (structure by analogy)"]}}, "ground_state": {"method": "r²SCAN", "program": "our DFT code", "energy_above_hull_meV_per_atom": 3, "magnetic_order": "none"}, "notes_on_the_results": {"notes": ["Charges from +1 to −1 were calculated, in a supercell of 112 atoms whose images lie 10.1 Å apart. There, at one mean-value k-point, away from Γ, VASP relaxed nine defect structures with PBEsol, and then, with r²SCAN, the best at each charge that the defect held. A relaxation stops, often at its first step in the second functional, once it is predicted to gain under 4 meV more in the first or 8 meV in the second, and that gain is counted. One that runs out of steps may have up to 50 meV left. The size correction (after Kumagai and Oba) uses a static permittivity of 36 to 100 by axis. Of three sites it is on the one that is lowest at a charge of −1, by 0.12 and 0.18 eV in PBEsol. Its other charges were started only there, and on another site its levels may differ. Of the 14 sites that Bi has, only three were calculated.", "Aligned by the mean electrostatic potential, HSE06's valence-band top lies 0.47 eV below r²SCAN's, and its conduction-band bottom 0.21 eV above r²SCAN's, whose gap is 2.98 eV with the supercell's settings. These values leave out spin–orbit coupling, which narrows the ground state's gap by 0.33 eV. Unless it is said below, a deep level stays put while those edges move, so its depth changes by that edge's shift.", "The formation energies and levels are from single points in our DFT code with r²SCAN, at the same k-point, on the structures that VASP relaxed: the perfect cell's and the defect's at charges of +1 and −1. The elements' energies are our DFT code's too, as the chemical potentials are. The structures, the spins, the orbitals that decide which states count and the trapped hole's binding are VASP's. So are r²SCAN's own gap and band edges above.", "The level (0/−1) isn't settled: at a charge of 0, the search for a trapped hole found only one that has at most a quarter of its orbital on any one atom, and whose depth this method can't give. Such a carrier can still be a small polaron that one atom shares with its neighbours. By r²SCAN or r²SCAN+rVV10, with the self-interaction taken out, most that we examined had over two thirds of their orbital on seven atoms.", "At a charge of −1, it has 5 O at 2.28 to 2.74 Å, where Bi had 5 O at 2.08 to 2.72 Å. At a charge of +1, it has 6 O at 2.31 to 2.80 Å, where Bi had 6 O at 2.08 to 2.86 Å.", "These energies put the crystal 3 meV per atom above its competing phases of other formulas, which is within the functional's error, so it is taken as level with them, which narrows the chemical potentials' range or fixes them.", "These further numbers aren't settled. At a charge of 0 the search for a trapped hole found one that is bound by 0.60 eV, but only 23% of it lies on its leading atom. The distortion that traps the hole costs 0.80 eV, so that its light would peak at 2.26 eV.", "At a charge of +1, but for the move of the valence-band top to HSE06's, holes are bound hardly more deeply than in the perfect crystal, if at all, and may lie on the host. So that charge isn't counted. Whether a charge more positive than 0 is stable isn't known, since that turns on an energy that this method can't give.", "These numbers aren't settled, and are only for information. The charges that came out stable are +1 and −1. With the Fermi level at the valence-band top, the formation energy came out at 0.00 eV at a charge of +1 and 1.81 eV or less at 0. A bound isn't a run's energy, but that of the next charge with a weakly bound carrier added. Counted from the valence-band top, the runs put the level (+1/−1) at 0.91 eV.", "O₂ is taken as no richer than at 1000 K and 1 bar, and all else is at 0 K. With the Fermi level less than 1.84 eV below the conduction-band bottom its energy is below zero, so it would form until it had pushed the Fermi level back.", "The remaining notes are on the crystal's structure and ground state.", "The ground state's band edges weren't searched for again with spin–orbit coupling, so its gap with that may be too wide.", "Without spin–orbit coupling, a wide gap in r²SCAN of an oxide of Bi is typically within about 10% of the measured edge of absorption."]}, "run_times": {"this_property": ["Our DFT code, r²SCAN single point (56 atoms, 12 k-points): 28 s on 16 vCPUs (AMD EPYC).", "Our DFT code, r²SCAN single point, 3 runs (112 atoms, 1 k-point): from 47 s to 76 s (charged cell) on 4 vCPUs (Intel Xeon), summing to 3.2 min.", "Our DFT code, HSE06 single point with band energies (56 atoms, 9 k-points, bands at 3 k-points): 6.4 min on 32 vCPUs (AMD EPYC).", "Our DFT code, r²SCAN single point with band energies (56 atoms, 32 k-points, bands at 4 k-points): 45 s on 16 vCPUs (AMD EPYC).", "Our DFT code, r²SCAN DFPT Γ-point phonons, permittivity and Born charges with their ground state (56 atoms, 12 k-points, further k-points of its own for the field's response): 12 min on 16 vCPUs (AMD EPYC).", "pydefect, finite-size charge corrections, 17 runs: 2 to 8 s each on 4 vCPUs (AMD EPYC), summing to 64 s.", "Its runs, timed or not, include those on the perfect crystal, and any on an element, but not those behind its hull of competing phases."]}}